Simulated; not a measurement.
{"fragment": "Rh(CH2CHCH2)(CO)2", "formula": "RhC5H5O2", "covered_by": "N(CH3)2*, 6 in the cell, or 3.8 a nm²", "face": "MnP-type RhSi(011)", "about": "Part of a network of reactions for the thermal atomic layer deposition of RhSi on itself. The slab was cut from the crystal at rev-vdW-DF2's lattice (a = 5.570, b = 3.107, c = 6.393 Å), and is 7.0 Å thick, with its lowest 50% of atoms held and Si outermost. In rev-vdW-DF2 it had the lowest surface energy of 38 endings of 9 low-index faces that aren't polar, each in its smallest cell, at chemical potentials midway between those of the film's equilibria with its two neighbouring solids. In rev-vdW-DF2's tests of this slab with Cl, CO and an adatom, a finer k-mesh than the energies' moved an energy of adsorption by up to 0.02 eV (1.2%), and more held layers by 0.05 eV (3.8%), where the percentages are of those energies' mean size. The film is taken to be this form of the crystal, though it may grow in another, or be amorphous.", "method": "Plane-wave PAW DFT in our DFT code. rev-vdW-DF2 made the structures and vibrations, from starts that learned potentials proposed, and r²SCAN+rVV10, optB88-vdW and RPBE are single points on those structures. optB88-vdW is close kin to rev-vdW-DF2, so their agreement shows little. RPBE has no dispersion, so it binds large fragments too weakly, to the slab and to each other. A star marks what is adsorbed. Energies are electronic, with no zero-point energy unless they say so. PET-MAD ran with D3 dispersion. The slab is Rh48Si48, with its lowest 48 atoms held, in a cell of 1.58 nm² by 27.5 Å, with a dipole correction. Its k-mesh is 2×2 shifted for structures and 2×2 shifted for energies, which are extrapolated from a Gaussian smearing of 0.2 eV. Each energy had a search for lower electronic states. rev-vdW-DF2's also tested for a magnet, and the other methods have spin only where it found one. In a bond or a structure the slab's atoms are marked (s) and the layer's (l), and z is from the slab's highest atom under the layer alone. Atoms count as bonded within 1.22 times the sum of their covalent radii plus 0.1 Å, and hollows of different stacking aren't told apart. Wavenumbers are with the slab held still, so by the reduced mass the stretch of a bond to one of its atoms is too low, by up to about half where that atom is much the lighter. The layer is held still too, so the stretch of a heavy atom's bond to one of its light atoms can be several times too low. The layer's copies are spectators, and whatever the equation names is added to them. Every structure has that same count, which stay whole on the slab but are arranged anew, and its energy is taken against the layer alone, as its own search arranged it, which needn't be the lowest way. What is added can squeeze the spectators into the rest of a small cell, which can cost more than on a wide face at this coverage. Only a metal atom that is added, bare or in a complex, may bond to spectators, and not if one of its ligands is their like. Any other bond to one counts as another species, and so as another step. Whether such a layer would form, or last at a process's temperature, isn't tested here.", "the_layer_alone_in_rev-vdW-DF2": {"copies_by_their_bonds": {"N to 1 Si": 6}}, "known_errors": ["Against 9 binding energies of H, O and small molecules on Ru, Rh and Ir, derived from measurements, the mean absolute error was 0.33 eV (29% of the mean size) in rev-vdW-DF2, 0.49 (43%) in r²SCAN+rVV10, 0.33 (29%) in optB88-vdW and 0.29 (25%) in RPBE. In rev-vdW-DF2, all of them were too strong. RPBE's error is mostly that of NH₃ and two alkanes, which it binds too weakly or not at all. In rev-vdW-DF2, 7 differences between them of over 0.2 eV (0.61 on average) were 25% off, and 100% had the right sign. So rev-vdW-DF2 missed our pass mark (0.2 eV and 25%, with differences under 50% off and 85% right in sign). Trends between faces are barely tested. No measured case had a halogen, a precursor or a large ligand, or was on Mo or a compound.", "In all 26 whole reactions that were checked against tabulated enthalpies (of metal halides, carbonyls and RuO₄), all four methods put the way from the gaseous precursor to the film too far uphill, by a mean 1.6 to 1.9 eV a molecule (47% to 57% of the mean size). Their spread doesn't show this error, and how it's shared among the steps is unknown.", "That check is of clean faces. Among spectators only two values were checked, water's binding among O on Ru and CO's barrier to burning among O on Rh (with 0.44 of a layer, against the measured 0.5), and the mean absolute error was 0.18 eV (20% of the mean size) in rev-vdW-DF2, 0.33 (37%) in r²SCAN+rVV10, 0.18 (21%) in optB88-vdW and 0.27 (30%) in RPBE. These are too few for a pass.", "A lower arrangement may exist. A fragment that is no step's reactant has seldom had such a start.", "Of 161 random states and tops on covered faces, a search twice as long from another seed found one lower by over 0.1 eV for 29 (18%), by 1.12 eV at most, and only a higher one for 25. It found one for 1 of the 2 that had none.", "In 14 random cases with no spin in the narrower cells, VASP's r²SCAN+rVV10 gave the saddles' heights over their two ends within 0.008 eV of this program's on average (1.0% of their mean size), and 0.04 eV at worst."], "search": "The learned potential PET-MAD relaxed 56 starts, and then 48 changes to the lowest. The starts brought the free molecule down onto the layer or into a hole in it, or took its poses from the clean face, so a lower form may lie behind a barrier. Some were set aside, as it broke up (3 starts). Another learned potential relaxed the lowest again. DFT relaxed 4 of the proposed structures.", "reaction": "Rh(CH2CHCH2)(CO)2(g) → Rh(CH2CHCH2)(CO)2*", "its_energy_eV": {"covered": {"rev-vdW-DF2": -2.14, "r²SCAN+rVV10": -2.61, "optB88-vdW": -2.15, "RPBE": 0.97, "range": "3.58 eV, 182% of their mean size (0.47 eV without RPBE)", "signs": "differ, but only by RPBE's"}, "clean": {"rev-vdW-DF2": -2.82, "r²SCAN+rVV10": -3.15, "optB88-vdW": -2.73, "RPBE": -1.04}}, "rise_from_the_clean_face_eV": {"rev-vdW-DF2": 0.68, "r²SCAN+rVV10": 0.54, "optB88-vdW": 0.58, "RPBE": 2.01, "range": "1.47 eV, 154% of their mean size (0.14 eV without RPBE)", "signs": "agree"}, "entrance": "PET-MAD pressed the molecule through the layer onto the slab and lifted it off in several ways, and DFT relaxed only the highest point of the lowest one or two, with the height of its centre held and springs that keep its bonds from stretching far, which can raise it. A point whose layer then moved by over 0.8 Å is passed over, so the easiest way in may be lower. It lay 5.2 Å from the slab, and at -0.18 eV against the free molecule in rev-vdW-DF2. So no clear barrier over the gas was seen, but the potential may hide one further in. The layer moved by up to 0.7 Å in that relaxation, so a point further in may lie higher.", "in_rev-vdW-DF2": {"bonded": "Rh to 4 Rh and 2 Si; C to 1 Si; C to 1 Rh (×2)", "bonded_on_the_clean_face": "Rh to 4 Rh and 2 Si; C to 1 Si; C to 1 Rh (×2)", "bonds_to_the_slab_Å": {"Rh1–Si(s)": [2.42, 2.48], "Rh1–Rh(s)": [2.73, 2.79, 2.81, 2.96], "C2–Si(s)": [1.92], "C10–Rh(s)": [2.04], "C12–Rh(s)": [2.04]}, "own_bonds_Å": {"Rh1–C5": 2.32, "C2–C5": 1.49, "Rh1–C7": 2.28, "C5–C7": 1.39, "Rh1–C10": 2.0, "C10–O11": 1.19, "Rh1–C12": 2.04, "C12–O13": 1.19}, "bader_charge_e": -1.32, "bader_charges_e": {"Rh1": -0.01, "C2": -0.59, "C5": -0.07, "C7": -0.09, "C10": 0.76, "O11": -1.14, "C12": 0.77, "O13": -1.14}, "work_function_eV": {"the_layer_alone": 3.89, "with_it": 4.04}, "to_the_nearest_spectators_Å": ["H6–H(l) 1.94", "H8–H(l) 1.95", "H3–H(l) 2.04"], "structure_Å": "Rh1 0.00 0.00 0.75; C2 2.30 -1.55 1.99; H3 3.36 -1.50 2.25; H4 1.87 -2.51 2.28; C5 1.52 -0.37 2.46; H6 2.07 0.57 2.49; C7 0.24 -0.40 2.98; H8 -0.27 -1.33 3.20; H9 -0.16 0.50 3.47; C10 0.35 1.93 1.16; O11 0.82 2.50 2.08; C12 -1.82 -0.85 1.07; O13 -2.41 -1.37 1.96; Si(s) -0.01 0.08 -1.73; Rh(s) -2.28 -0.28 -0.84; Rh(s) 2.03 1.20 -1.05; Rh(s) -0.62 2.28 -0.61; Rh(s) -0.25 -2.28 -0.87; Si(s) 1.94 -1.29 0.11; H(l) 3.12 2.00 3.26; H(l) 0.16 -3.24 3.25; H(l) 4.99 -2.57 2.84"}, "run_times": ["a search for a fragment's layers with the learned potential PET-MAD (186 atoms): 5,794 s on 16 vCPUs (AMD EPYC).", "anneals by molecular dynamics, and relaxations with a learned potential, and not DFT (150 atoms): 97 s on one shared H100.", "relaxations with a learned potential, and not DFT, 2 runs (150 to 163 atoms): 2 s each on one shared H100.", "rev-vdW-DF2 relaxation of a slab in our DFT code, 9 runs (150 to 163 atoms): 252 to 1,483 s each on 16 vCPUs (AMD EPYC, Intel Xeon).", "rev-vdW-DF2 single point on a slab in our DFT code, with a search for lower electronic states, 7 runs (150 to 163 atoms): 54 to 818 s each on 16 vCPUs (AMD EPYC, Intel Xeon).", "a search for a fragment's poses with the learned potential PET-MAD (109 atoms): 1,769 s on 16 vCPUs (AMD EPYC).", "a search for a fragment's poses among spectators with the learned potential PET-MAD (163 atoms): 3,617 s on 16 vCPUs (Intel Xeon).", "r²SCAN+rVV10 single point on a slab in our DFT code, with a search for lower electronic states, 4 runs (150 to 163 atoms): 177 to 518 s each on 16 vCPUs (AMD EPYC, Intel Xeon).", "optB88-vdW single point on a slab in our DFT code, with a search for lower electronic states, 4 runs (150 to 163 atoms): 58 to 193 s each on 16 vCPUs (AMD EPYC, Intel Xeon).", "RPBE single point on a slab in our DFT code, with a search for lower electronic states, 4 runs (150 to 163 atoms): 35 to 138 s each on 16 vCPUs (AMD EPYC, Intel Xeon).", "rev-vdW-DF2 force constants of an adsorbate by finite differences in our DFT code, 3 runs (163 atoms): 784 to 1,418 s each on 16 vCPUs (AMD EPYC, Intel Xeon).", "rev-vdW-DF2 relaxation with a molecule's height held in our DFT code, with the learned potential PET-MAD choosing the steps, 2 runs (163 atoms): 177 to 330 s each on 16 vCPUs (AMD EPYC)."]}